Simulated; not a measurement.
{"formula": "Ba2Pd5Sb", "space_group": "I4mm", "property": "plasma frequency and Fermi velocity", "method": {"name": "r²SCAN", "program": "The DFT code and BoltzTraP2 26.3.1", "known_error": "In our tests on 28 metals, its plasma frequencies missed the measured ones by 13% in the median and were mostly too high, most of all in the magnets Fe and FeSn, at 1.7 and 2.6 times the measured."}, "notes": ["BoltzTraP2 interpolated the bands from 105 irreducible k-points. The sums over the Fermi surface are at 300 K, without spin–orbit coupling. The plasma frequency is Drude's, unscreened. All electrons are taken to have one mean free path λ, which isn't calculated. Correlations that make electrons heavier are left out."], "structure": {"cell": {"a": 6.297, "c": 10.054}, "sites": [["Ba", "4b", 0, 0.5, 0], ["Pd", "2a", 0, 0, 0.054], ["Pd", "8c", 0.2139, 0.2139, 0.2483], ["Sb", "2a", 0, 0, 0.7941]], "relaxed_in": "r²SCAN", "starting_structure": "a calculated one from the Alexandria database"}, "values": {"plasma_frequency_eV": 2.5, "rms_fermi_velocity_1e5_m_per_s": 3.54, "resistivity_times_mean_free_path_1e-16_ohm_m2": 30.5, "lowest_plasma_frequency_eV": 1.42, "highest_plasma_frequency_eV": 2.89, "resistivity_times_mean_free_path_along_best_axis_1e-16_ohm_m2": 24.0, "resistivity_times_mean_free_path_along_worst_axis_1e-16_ohm_m2": 66.7}, "ground_state": {"method": "r²SCAN", "program": "dft", "energy_above_hull_meV_per_atom": 76, "magnetic_order": "none"}, "notes_on_the_results": {"notes": ["The plasma frequency is 2.89 eV in the ab plane and 1.42 along c, with a root mean square of 2.50. On their own k-mesh, these sums have 0.47 states per eV and atom at the Fermi level.", "The resistivity times λ is 24.0 × 10⁻¹⁶ Ω m² in the ab plane and 66.7 along c, with a harmonic mean of 30.5."]}, "run_times": {"this_property": ["r²SCAN single point with band energies, 2 runs (8 atoms, 245 k-points): 19 s (bands at 50 k-points) and 34 s (bands at 105 k-points) on 4 vCPUs (AMD EPYC).", "r²SCAN single point with band energies (8 atoms, 245 k-points, bands at 320 k-points): 26 s on 16 vCPUs (AMD EPYC).", "BoltzTraP2, band interpolation and Boltzmann transport, 2 runs (8 atoms, 4 bands): 2 s (50 irreducible k-points) and 3 s (105 irreducible k-points) on 4 vCPUs (Intel Xeon).", "Together these used 11 vCPU-minutes."]}}